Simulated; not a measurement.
{"formula": "YMnO3", "space_group": "Pnma", "property": "magnetic ordering temperature, exchange couplings and magnons", "method": {"name": "r²SCAN+U (U = 1.7 eV on Mn) fit to collinear orders' energies, with a classical Monte Carlo", "program": "The DFT code and UppASD 6.0.2", "known_error": "On oxides and fluorides with a U it was mostly too low, and came within a quarter of the measured ordering temperature for 7 of 9 in our first test but only 1 of 11 in a second, where it gave 0.1 to 2 times the measured one, and it was far too high for a ferromagnetic iodide."}, "notes": ["The couplings are from the energies of collinear orders, with the relaxed crystal held. 20 runs were made, in cells of up to 40 atoms. The k-meshes have 48 to 90 points.", "The Curie–Weiss temperature is much rougher than an ordering temperature, and can have the wrong sign where couplings compete.", "A coupling's neighbours are the number of such pairs that an atom of its first site has, on average.", "With the same couplings, quantum spins S would have mean-field and Curie–Weiss temperatures (S + 1)/S times as large as these classical ones.", "With a U the couplings and magnons may still be too strong. Classical spins order too low, which can hide that in the temperature.", "The remaining notes are on the crystal's structure and ground state.", "A real form can lie above another if it is made at high pressure or temperature. DFT can also misrank two forms, as r²SCAN puts rutile above anatase, and hcp Co above bcc.", "In our tests on oxides, the gap in r²SCAN with a U missed measured ones by 0.5 eV on average, and was about as often too wide as too narrow.", "r²SCAN+U can choose the wrong magnetic order, or give one to a crystal that really has none."], "caution": "Some of these results are doubtful; see the notes after them.", "values": {"curie_temperature_K": 103, "mean_field_temperature_K": 162, "curie_weiss_temperature_K": 162, "model_keeps_the_order": true, "magnon_bandwidth_meV": 44, "spin_wave_stiffness_meV_Å2": 38, "exchange_stiffness_pJ_per_m": 1.1, "mean_spins_with_what_they_induce_μB": {"Mn": 4.0}, "chief_couplings": [{"pair": "Mn–Mn", "distance_Å": 3.69, "neighbours": 2, "J_meV": 2.5}, {"pair": "Mn–Mn", "distance_Å": 3.93, "neighbours": 4, "J_meV": 9.7}, {"pair": "Mn–Mn", "distance_Å": 5.4, "neighbours": 4, "J_meV": -0.46}]}, "measured": ["The measured magnetic order is antiferromagnetic, in an E-type pattern, by magnetic susceptibility and x-ray diffraction, on a single crystal, at low temperature (Okuyama et al., arXiv:1107.2467, 2011).", "The measured Néel temperature is 42 K, by magnetic susceptibility, on a single crystal (Okuyama et al., arXiv:1107.2467, 2011).", "A real order can be non-collinear, or repeat over a longer distance than any of the few arrangements that are calculated.", "Measured on YMnO3 (hexagonal, P63cm): Curie temperature 43 K (highly strained regions of oxygen-deficient film on Al2O3, coexisting with antiferromagnetic phase, SQUID magnetometry).", "Measured on YMnO3 (hexagonal, P63cm): Curie temperature 43 K (ferromagnetic phase in highly compressively strained regions with apical oxygen vacancies, film on Al2O3, from Curie-Weiss fit, SQUID magnetometry).", "Measured: Curie-Weiss temperature -4 K (orthorhombic perovskite, powder, fit above 100 K, Curie-Weiss fit).", "Measured: Curie-Weiss temperature -67 K (orthorhombic, magnetic susceptibility).", "Measured on YMnO3 (P63cm): highest magnon energy 16 meV (roughly, at 7 K, by inelastic neutron scattering, on a single crystal)."], "structure": {"cell": {"a": 5.834, "b": 7.388, "c": 5.278}, "sites": [["Y", "4c", 0.0831, 0.25, 0.4821], ["Mn", "4a", 0, 0, 0], ["O", "4c", 0.4603, 0.25, 0.6146], ["O", "8d", 0.1731, 0.5545, 0.7018]], "relaxed_in": "r²SCAN+U (U = 1.7 eV on Mn)", "starting_structure": "a calculated one from the Materials Project"}, "ground_state": {"method": "r²SCAN+U", "program": "dft", "energy_above_hull_meV_per_atom": 7, "magnetic_order": "ferromagnetic"}, "notes_on_the_results": {"notes": ["They are fitted to E = −Σ J e·e over pairs of unit vectors, so a positive J favours parallel spins. There are 7 couplings, out to 6.4 Å, which take in those of longer bonds. Of the couplings, 4 are too small to tell from none, and taken as none. The fit misses the energies by 1.2 meV per spin, where those energies span 45 meV per spin. So large a misfit could hide weak couplings that matter, so the results are rough.", "All of one atom's couplings add up to: Mn +41.9 meV.", "In the model this order is stable against every small turn, so no spiral, canting or other order lies lower.", "The magnons are from linear spin-wave theory without anisotropy. Their stiffness is the geometric mean of three principal values that run from 11 to 78 meV Å².", "The remaining notes are on the crystal's structure and ground state.", "The crystal lies 7 meV per atom above another structure of this formula, a measured one (COD 2011820) in space group P6_3cm."]}, "run_times": {"this_property": ["r²SCAN+U single point, 19 runs (spin-polarised): from 8 s (20 atoms, 90 k-points) to 76 s (40 atoms, 54 k-points) on 16 vCPUs (AMD EPYC), summing to 11 min.", "r²SCAN+U single point (20 atoms, 90 k-points, spin-polarised): 47 s on 4 vCPUs (Intel Xeon).", "UppASD, classical Heisenberg Monte Carlo temperature scan with the model's ground state and spin waves (4 spins and 20 couplings per cell, supercells of some thousands of spins): 21 s on 16 vCPUs (AMD EPYC).", "Together these used 3.0 vCPU-hours."]}}